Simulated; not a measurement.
{"formula": "La3Pt2Zn2Ge4", "space_group": "Immm", "property": "vacancy", "of": {"defect": "La vacancy", "site": ["La", "4j", 0.5, 0, 0.3555], "charge": 0}, "method": {"name": "r²SCAN supercell, relaxed in a fixed cell", "program": "dft", "known_error": "In 25 pure metals the vacancy's energy was 0.3 eV from the measured one on average and up to 1.1 eV off; no alloy or metallic compound was checked, and of magnetic compounds only two oxides, whose O vacancies were 0.3 and 0.9 eV too high."}, "notes": ["It is in a supercell of 55 atoms that repeats every 9.5 Å.", "In the compound the chemical potential of La is at most its element's, and wherever it is lower, the vacancy costs less by as much.", "An element's sites are numbered in the order in which the structure lists them.", "The values leave out spin–orbit coupling."], "values": {"formation_energy_with_its_atom_put_in_its_element_eV": 4.4, "the_same_with_no_atom_moved_eV": 4.53, "element_as": "double hcp La (space group P6_3/mmc)", "change_of_net_moment_muB": 0.0}, "structure": {"cell": {"a": 4.222, "b": 4.342, "c": 25.732}, "sites": [["La", "2a", 0, 0, 0], ["La", "4j", 0.5, 0, 0.3555], ["Pt", "4j", 0.5, 0, 0.0953], ["Zn", "4i", 0, 0, 0.2499], ["Ge", "4i", 0, 0, 0.451], ["Ge", "4j", 0.5, 0, 0.1922]], "relaxed_in": "r²SCAN", "starting_structure": "a guess, made by putting other elements into another crystal's structure, and relaxing or resizing it with learned potentials"}, "ground_state": {"method": "r²SCAN", "program": "dft", "energy_above_hull_meV_per_atom": 0, "magnetic_order": "none"}, "notes_on_the_results": {"notes": ["Of the sites that DFT relaxed, the cheapest is La2.", "Relaxing moves the nearest atoms: 6 Ge by 0.03 Å inwards; 4 Pt by 0.05 Å outwards; 4 Zn by 0.06 Å inwards.", "A learned potential (PET-OMat) gave DFT its first guesses, and found no other low minimum by pushing the atoms around this vacancy. Also relaxed: La1, 0.60 eV higher (its largest move is Pt's 0.06 Å). That comparison is only on the relaxation's coarser k-points."]}, "run_times": {"this_property": ["The learned potential PET-OMat, relaxations of a supercell with a vacancy (54 atoms, 2 defect positions): 48 s on 16 vCPUs (AMD EPYC).", "r²SCAN relaxation in a fixed cell, 3 runs (18 k-points): from 39 s (54 atoms, 5 steps) to 57 s (55 atoms, 4 steps) on 16 vCPUs (AMD EPYC), summing to 2.5 min.", "r²SCAN single point, 8 runs: from 17 s (54 atoms, 18 k-points) to 4.5 min (54 atoms, 144 k-points) on 16 vCPUs, summing to 15 min.", "r²SCAN single point (11 atoms, 90 k-points): 44 s on 4 vCPUs (Intel Xeon).", "Together these used 5.0 vCPU-hours.", "Its runs, timed or not, include those on the perfect crystal, but not any shared ones behind its element's energy."]}}